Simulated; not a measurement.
{"formula": "Li2PdTeO6", "space_group": "R3", "property": "Bader charges", "method": {"name": "r²SCAN, with Bader's analysis of the density", "program": "our DFT code", "known_error": "In our tests on over 100 crystals, our DFT code's and VASP's mean charges of an element differed by 0.01 e in the median, and by about 0.3 e at most, in perchlorates, where our DFT code's match a calculation with all the electrons."}, "notes": ["A Bader charge is not an oxidation state: in a salt it's usually smaller, and in an alloy it also counts how the atoms share the space.", "Our own script averages the atoms' charges, and gives any maximum of the density on a bond between two like atoms of a non-metal or metalloid to those atoms.", "The values leave out spin–orbit coupling.", "The remaining notes are on the crystal's structure and ground state.", "In our tests on compounds of Rh, Ir, Pd, Pt or Au with oxygen or a halogen, the gap in r²SCAN was typically 30 to 50% narrower than HSE06's, which may itself be too wide."], "structure": {"cell": {"a": 5.124, "c": 14.273}, "sites": [["Li", "3a", 0, 0, 0], ["Li", "3a", 0, 0, 0.2597], ["Pd", "3a", 0, 0, 0.4658], ["Te", "3a", 0, 0, 0.79], ["O", "9b", 0.0013, 0.6385, 0.0517], ["O", "9b", 0.0371, 0.3531, 0.5373]], "relaxed_in": "r²SCAN", "starting_structure": "a calculated one, made by putting other elements into a structure from the Materials Project or the Crystallography Open Database and relaxing it with the learned potential PET-OMat"}, "values": {"mean_charges_e": {"Li": 0.91, "Pd": 1.5, "Te": 3.36, "O": -1.12}, "mean_basin_volumes_Å3": {"Li": 3.2, "Pd": 10.9, "Te": 8.7, "O": 13.7}}, "ground_state": {"method": "r²SCAN", "program": "our DFT code", "energy_above_hull_meV_per_atom": 0, "magnetic_order": "none"}, "run_times": {"this_property": ["Our DFT code, r²SCAN single point with Bader charges (10 atoms, 432 k-points): 15 s on 4 vCPUs (AMD EPYC)."]}}